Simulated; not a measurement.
{"formula": "MnRhCu2", "space_group": "P4/mmm", "property": "electric field gradients and quadrupole couplings", "method": {"name": "r²SCAN", "program": "dft", "known_error": "In our tests on 74 crystals, none a known magnet or with a U, 83 quadrupole couplings lay typically 10% from the measured ones, but small ones can be far off, and in four salts with nearly degenerate d orbitals Fe's Mössbauer splittings were mostly 1.6 to 3 times too large."}, "notes": ["The gradients are for atoms at rest. Vzz is the tensor's principal value of largest size. A coupling is the size of eQVzz/h, for the isotope's tabulated quadrupole moment Q (Stone, IAEA, INDC(NDS)-0833, 2021).", "The gradients are those of the magnetic state, whose order, uneven filling of the orbitals or slight distortion can give a site a gradient or an asymmetry that the structure's symmetry forbids. Where it makes a site's atoms differ, the largest is given. An NQR line leaves out the hyperfine field of that order, which would split it.", "The remaining notes are on the crystal's structure and ground state.", "r²SCAN can give a metal moments that are too large, or that the real one lacks, and can choose the wrong order."], "caution": "Some of these results are doubtful; see the notes after them.", "values": {"sites": {"Mn": {"Vzz_1e21_V_per_m2": 2.58, "asymmetry": 0.0, "isotope": "55Mn", "quadrupole_coupling_size_MHz": 20.6, "highest_NQR_line_MHz": 6.17}, "Rh": {"Vzz_1e21_V_per_m2": -5.62, "asymmetry": 0.0}, "Cu": {"Vzz_1e21_V_per_m2": 4.19, "asymmetry": 0.08, "Vzz_axis": "at right angles to c", "isotope": "63Cu", "quadrupole_coupling_size_MHz": 22.3, "highest_NQR_line_MHz": 11.2}}}, "structure": {"cell": {"a": 3.647, "c": 3.847}, "sites": [["Mn", "1a", 0, 0, 0], ["Rh", "1c", 0.5, 0.5, 0], ["Cu", "2e", 0, 0.5, 0.5]], "relaxed_in": "r²SCAN", "starting_structure": "a calculated one from the Alexandria database"}, "ground_state": {"method": "r²SCAN", "program": "dft", "energy_above_hull_meV_per_atom": 38, "magnetic_order": "antiferromagnetic"}, "notes_on_the_results": {"notes": ["Among the atoms of Cu, Vzz lies along 2 different directions.", "By Löwdin's projections, Cu's d orbitals hold 9.74 electrons, and dxy + dx²−y² − (dxz + dyz)/2 − dz² is −0.01, with z along the axis of Vzz. These counts move charge from anions to cations, so they compare only between sites with like neighbours, and to about 0.03 electron. A positive imbalance makes Vzz more positive, but uneven p orbitals, which aren't counted, often outweigh it.", "At Mn and Rh, a coarser mesh of k-points may change the gradient by up to a quarter, or by 0.04 × 10²¹ V/m² where it is small."]}, "run_times": {"this_property": ["r²SCAN single point with electric field gradients, 2 runs (8 atoms, spin-polarised): 21 s (1,960 k-points) and 37 s (3,872 k-points) on 16 vCPUs.", "r²SCAN single point (8 atoms, 1,944 k-points, spin-polarised): 29 s on 16 vCPUs (AMD EPYC).", "Together these used 23 vCPU-minutes."]}}